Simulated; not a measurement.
{"formula": "Sr2YAu2", "space_group": "P4/mbm", "property": "optical response and colour of a metal", "method": {"name": "r²SCAN", "program": "dft", "known_error": "In our tests on 21 metals, its reflectance near 633 nm missed the measured one by 4 percentage points in the median, but by 19 to 28 in copper, TiN and AuAl₂, and in an earlier test by 38 in VN."}, "notes": ["The spectrum is that of independent particles, without local fields or spin–orbit coupling. The free electrons' damping isn't calculated, but taken as 0.1 eV. The transitions between bands are smeared by 0.1 eV, and their lifetimes, which would smooth peaks and dips, are left out.", "A reflectance is a flat surface's at normal incidence, and the colour is that of its mirror reflection in daylight. They and ε are means over polarisations. The film is free-standing and has that mean ε, and the sunlight is AM1.5G. The sphere is far smaller than the wavelength, and a value for a range is a mean over photon energy.", "r²SCAN puts the filled d bands of Au too high, so any transitions from them begin too low, in a true metal by some tenths of an eV.", "The lowest plasmon is taken as the first energy at which ε₁ rises through zero with an ε₂ under 2, or under 5 if that zero is sharp. The strongest peak of energy loss can lie far higher. Over 8 eV ε₁ often grazes zero, so the plasmon can be many eV wide, and another zero could have counted. Its energy hasn't been tested against measurement."], "structure": {"cell": {"a": 8.013, "c": 4.637}, "sites": [["Sr", "4g", 0.1642, 0.6642, 0], ["Y", "2b", 0, 0, 0.5], ["Au", "4h", 0.3621, 0.8621, 0.5]], "relaxed_in": "r²SCAN", "starting_structure": "a calculated one from the Alexandria database"}, "values": {"unscreened_plasma_energy_of_free_electrons_eV": 2.57, "least_unscreened_plasma_energy_over_polarisations_eV": 2.49, "polarisation_of_plasmon_and_onset": "none, as they are those of the mean ε", "lowest_plasmon_eV": 8.63, "interband_onset_eV": null, "reflectance_percent": {"450 nm": 63, "550 nm": 60, "633 nm": 65, "650 nm": 67}, "permittivity_at_633_nm": {"ε1": -9.3, "ε2": 12}, "interband_ε2": {"0.5 eV": 51, "0.75 eV": 44, "1 eV": 39, "1.25 eV": 30, "1.5 eV": 25, "2 eV": 11, "3 eV": 3.2, "5 eV": 5.7}, "plasmonic_quality_−ε1/ε2_at_633_nm": 0.8, "colour_CIELAB": {"L*": 83, "a*": 2, "b*": 0, "C*": 2}, "sunlight_absorbed_by_an_opaque_piece_percent": 37, "daylight_through_a_10_nm_film_percent": 38, "width_of_hyperbolic_range_eV": 0.0, "absorption_of_a_small_sphere_in_water_um2_per_um3": {"400 to 700 nm": 39, "700 to 1350 nm": 5.1}, "mean_interband_ε2_from_800_to_2500_nm": 37}, "ground_state": {"method": "r²SCAN", "program": "dft", "energy_above_hull_meV_per_atom": 98, "magnetic_order": "none"}, "notes_on_the_results": {"notes": ["The free electrons' plasma energy is 2.57 eV (2.6 across c and 2.5 along c). The mean ε₁ first rises through zero at 0.52 eV, but with an ε₂ of 56 that is too damped to count as a plasmon. The lowest zero that is sharp, or has little loss, is the plasmon at 8.63 eV.", "Up to 8 eV, the mean ε₂ of the transitions between bands has a local peak of 6.4 at 5.2 eV. It is already over 1 at 0.3 eV, the lowest energy that is looked at, so no onset is given. A clear window, in which it stays under 1 just above the plasmon, is looked for only where the plasmon lies under 5 eV.", "Between 0.5 and 5 eV, a small sphere of it in water absorbs with its most prominent peak at 3.07 eV, where its cross-section for each volume is 98 μm² per μm³ and ε is −3.2 + 2.8i for the polarisation that absorbs most. The sphere's plasmon needs ε₁ near −3.5 and a small ε₂.", "From 5.32 eV to 6.05 eV, ε₁ is negative for one polarisation and positive for another, and that is the widest of several such stretches. But to count as hyperbolic it has to be larger in size than ε₂ in both, and no such range is 0.05 eV wide. Within that stretch it comes nearest at 5.50 eV, where ε is −1.8 + 6.3i across c and 1.5 + 5.5i along c."]}, "run_times": {"this_property": ["r²SCAN single point with independent-particle optics (10 atoms, 192 k-points, 96-point k-mesh for the optics, 181 bands, k·p interpolation between the k-points): 2.2 min on 4 vCPUs (Intel Xeon)."]}}